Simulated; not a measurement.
{"formula": "Sr3Pt2Bi4", "space_group": "C2/m", "property": "orbital make-up of the electronic states", "method": {"name": "r²SCAN+rVV10, with Löwdin's projections of the states", "program": "our DFT code", "known_error": "In our tests on 61 crystals, our DFT code and VASP agreed within 0.05 eV on a centre and 1 point on a share nine times in ten, but another choice of orbitals often changes a share by 10 to 60% of itself, and typically moves a centre by 0.1 eV, or by 0.3 for an early metal's d and 0.7 for a metal's p."}, "notes": ["Our DFT code projects the states on free atoms' orbitals, made orthogonal by Löwdin's method, and our own script averages over energy, so counts and shares are approximate.", "A shell's centre is the mean energy of the middle 80% of its filled states, over all its element's atoms, and its marks are the means around their 10% and 90% points. Its count includes its share of the bonds, so a formally empty shell has one too.", "Energies are from the Fermi level, and states are counted down to −12 eV, or −17 for Bi 6s and Bi 6p. A shell may have gaps between its marks, so its centre is a mean and needn't be a level. Weight in a distant band can pull a mark far out, and the centre too.", "Densities of states are of both spins, and are converged to about 5%, except beside narrow peaks and in dips. Those at the Fermi level are averaged over about 0.1 eV, so beside a steep edge they take in its tail.", "The rest of the states lies in shells that aren't named, such as most elements' outer s, or in no orbital, as between the atoms. Most metals' empty p shells aren't projected on, so their neighbours' counts and shares take in part of that weight.", "The empty d shell of Sr is projected on for the shares, and not for the counts.", "The d shell of Sr is wide enough to take in part of the neighbours' states, so its weight at the Fermi level can be too high.", "These states are calculated without spin–orbit coupling, which would split Bi 6p and Pt 5d."], "values": {"filled_shells": {"Pt 5d": {"electrons_per_atom": 9.2, "centre_eV": -3.2, "lower_mark_eV": -4.7, "upper_mark_eV": -1.4}, "Bi 6s": {"electrons_per_atom": 1.8, "centre_eV": -11.21, "lower_mark_eV": -12.1, "upper_mark_eV": -7.2}, "Bi 6p": {"electrons_per_atom": 3.9, "centre_eV": -2.76, "lower_mark_eV": -5.1, "upper_mark_eV": -0.8}}, "states_at_the_fermi_level_per_eV_per_atom": 0.32, "mean_states_per_eV_per_atom_in_ranges_from_the_fermi_level": {"−1.5 to 0 eV": 0.54, "−0.3 to 0 eV": 0.32, "0 to 0.3 eV": 0.35, "0 to 1.5 eV": 0.44}, "shares_at_the_fermi_level_percent": {"Bi 6p": 49, "Sr 4d": 22, "Pt 5d": 19, "Bi 6s": 2, "the rest": 7}, "states_at_the_fermi_level_per_eV_per_atom_of_its_element": {"Sr 4d": 0.21, "Pt 5d": 0.28, "Bi 6s": 0.018, "Bi 6p": 0.36}}, "structure": {"cell": {"a": 11.894, "b": 4.719, "c": 9.514, "beta": 99.53}, "sites": [["Sr", "2a", 0, 0, 0], ["Sr", "4i", 0.3802, 0, 0.3039], ["Pt", "4i", 0.2894, 0, 0.5833], ["Bi", "4i", 0.089, 0, 0.3741], ["Bi", "4i", 0.2929, 0, 0.8933]], "relaxed_in": "r²SCAN+rVV10", "starting_structure": "a calculated one from the Alexandria database"}, "ground_state": {"method": "r²SCAN+rVV10", "program": "our DFT code", "energy_above_hull_meV_per_atom": 68, "magnetic_order": "none"}, "notes_on_the_results": {"notes": ["Within 1.5 eV of the Fermi level the density of states, per eV and atom and averaged over about 0.1 eV, is highest (0.90) at −1.40 eV. Within 1.5 eV of the Fermi level it is lowest (0.31) at +0.35 eV."]}, "run_times": {"this_property": ["Our DFT code, r²SCAN+rVV10 single point with density of states, 2 runs (9 atoms, 256 k-points, 1,575-point k-mesh for the density of states): 50 to 56 s each on 16 vCPUs (AMD EPYC).", "Of these, the runs added for the analysis of the shells (methods run: r²SCAN+rVV10) used 13 vCPU-minutes.", "Of these, the runs added for the analysis of the Fermi level (methods run: r²SCAN+rVV10) used 15 vCPU-minutes.", "A calculation may also rest on runs that weren't added for it."]}}